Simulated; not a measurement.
{"formula": "SrGa2Sb2", "space_group": "R-3m", "property": "orbital make-up of the electronic states", "method": {"name": "r²SCAN+rVV10, with Löwdin's projections of the states", "program": "our DFT code", "known_error": "In our tests on 61 crystals, our DFT code and VASP agreed within 0.05 eV on a centre and 1 point on a share nine times in ten, but another choice of orbitals often changes a share by 10 to 60% of itself, and typically moves a centre by 0.1 eV, or by 0.3 for an early metal's d and 0.7 for a metal's p."}, "notes": ["Our DFT code projects the states on free atoms' orbitals, made orthogonal by Löwdin's method, and our own script averages over energy, so counts and shares are approximate.", "A shell's centre is the mean energy of the middle 80% of its filled states, over all its element's atoms, and its marks are the means around their 10% and 90% points. Its count includes its share of the bonds, so a formally empty shell has one too.", "Energies are from the Fermi level, and states are counted down to −17 eV. A shell may have gaps between its marks, so its centre is a mean and needn't be a level. Weight in a distant band can pull a mark far out, and the centre too.", "Densities of states are of both spins, and are converged to about 5%, except beside narrow peaks and in dips. Those at the Fermi level are averaged over about 0.1 eV, so beside a steep edge they take in its tail.", "The rest of the states lies in shells that aren't named, such as most elements' outer s, or in no orbital, as between the atoms. Most metals' empty p shells aren't projected on, so their neighbours' counts and shares take in part of that weight.", "The empty d shell of Sr is projected on for the shares, and not for the counts.", "The d shell of Sr is wide enough to take in part of the neighbours' states, so its weight at the Fermi level can be too high.", "These states are calculated without spin–orbit coupling, which would split Sb 5p."], "caution": "The crystal's structure or ground state is in some doubt; see the notes after the results.", "structure": {"cell": {"a": 4.351, "c": 26.609}, "sites": [["Sr", "3a", 0, 0, 0], ["Ga", "6c", 0, 0, 0.4544], ["Sb", "6c", 0, 0, 0.2505]], "relaxed_in": "r²SCAN+rVV10", "starting_structure": "a calculated one, made by putting other elements into a structure from the Materials Project or the Crystallography Open Database and relaxing it with the learned potential PET-OMat"}, "values": {"filled_shells": {"Ga 4s": {"electrons_per_atom": 1.1, "centre_eV": -7.37, "lower_mark_eV": -11.0, "upper_mark_eV": -3.7}, "Ga 4p": {"electrons_per_atom": 2.0, "centre_eV": null, "lower_mark_eV": null, "upper_mark_eV": -1.8}, "Sb 5s": {"electrons_per_atom": 1.5, "centre_eV": -10.03, "lower_mark_eV": -11.3, "upper_mark_eV": -6.1}, "Sb 5p": {"electrons_per_atom": 3.9, "centre_eV": -3.14, "lower_mark_eV": -6.3, "upper_mark_eV": -1.6}}, "states_at_the_fermi_level_per_eV_per_atom": 0.017, "mean_states_per_eV_per_atom_in_ranges_from_the_fermi_level": {"−1.5 to 0 eV": 0.13, "−0.3 to 0 eV": 0.017, "0 to 0.3 eV": 0.03, "0 to 1.5 eV": 0.44}, "shares_at_the_fermi_level_percent": {"Sb 5p": 33, "Ga 4s": 31, "Sr 4d": 13, "Sb 5s": 6, "Ga 4p": 4, "the rest": 14}, "states_at_the_fermi_level_per_eV_per_atom_of_its_element": {"Sr 4d": 0.011, "Ga 4s": 0.013, "Ga 4p": 0.001, "Sb 5s": 0.002, "Sb 5p": 0.014}}, "ground_state": {"method": "r²SCAN+rVV10", "program": "our DFT code", "energy_above_hull_meV_per_atom": 12, "magnetic_order": "none"}, "notes_on_the_results": {"notes": ["Part of Ga 4p lies far down, among the s bands, which pull its lower mark down to −10.4 eV, and can pull its centre too, which comes out at −4.40 eV, so neither is given as a value.", "Within 1.5 eV of the Fermi level the density of states, per eV and atom and averaged over about 0.1 eV, is highest (1.00) at +1.00 eV. Within 1.5 eV of the Fermi level it is lowest (0.012) at −0.05 eV.", "The remaining notes are on the crystal's structure and ground state.", "The crystal lies 12 meV per atom above another structure of this formula, one built by analogy with a form of SrGa₂As₂, in space group P2/m.", "The ground state's bands, in r²SCAN+rVV10, touch or overlap only slightly, and that functional can close a real gap."]}, "run_times": {"this_property": ["Our DFT code, r²SCAN+rVV10 single point with density of states, 2 runs (5 atoms, 10×10×10 k-mesh, 18×18×18 k-mesh for the density of states): 21 to 22 s each on 16 vCPUs (AMD EPYC).", "Of these, the runs added for the analysis of the shells (methods run: r²SCAN+rVV10) used 5.6 vCPU-minutes.", "Of these, the runs added for the analysis of the Fermi level (methods run: r²SCAN+rVV10) used 5.9 vCPU-minutes.", "A calculation may also rest on runs that weren't added for it."]}}